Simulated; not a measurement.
{"formula": "Bi4O4Se3", "space_group": "Amm2", "property": "elastic stiffness", "method": {"name": "r²SCAN, from the stresses under small strains with the atoms relaxed, at 0 K", "program": "dft", "known_error": "In our tests of r²SCAN on semiconductors and insulators without moments, the bulk modulus was typically 6% from the measured one (167 crystals), and the shear modulus 4%, mostly too high (57)."}, "notes": ["The values leave out spin–orbit coupling.", "The remaining notes are on the crystal's structure and ground state.", "The ground state's two gaps alone don't show whether spin–orbit coupling has inverted the bands.", "Without spin–orbit coupling, the gap in r²SCAN of a compound of Pb, Bi or Po can be far wider than the real one, as it is in PbTe and Bi₂Te₃.", "With spin–orbit coupling a gap in r²SCAN is usually too narrow, unless the bands are inverted, so it needn't be nearer the real one than the gap without."], "caution": "Some of these results are doubtful; see the notes after them.", "values": {"bulk_modulus_GPa": null, "shear_modulus_GPa": null, "young_modulus_GPa": null, "poisson_ratio": null, "elastically_stable": null, "elastic_constants_GPa": null, "density_g_per_cm3": 8.65}, "structure": {"cell": {"a": 8.379, "b": 3.923, "c": 13.282}, "sites": [["Bi", "2a", 0, 0, 0], ["Bi", "2b", 0.5, 0, 0.0165], ["Bi", "4c", 0.2324, 0, 0.6879], ["O", "2a", 0, 0, 0.5824], ["O", "2b", 0.5, 0, 0.612], ["O", "4c", 0.2402, 0, 0.0848], ["Se", "2a", 0, 0, 0.2969], ["Se", "4c", 0.3542, 0, 0.3516]], "relaxed_in": "r²SCAN", "starting_structure": "a calculated one, made by putting other elements into a structure from the Materials Project or the Crystallography Open Database and relaxing it with the learned potential PET-OMat"}, "ground_state": {"method": "r²SCAN", "program": "dft", "energy_above_hull_meV_per_atom": 49, "magnetic_order": "none"}, "notes_on_the_results": {"notes": ["Two cells with opposite strains lie on average 0.12 meV per atom lower than they would if their stress were linear in the strain, so the stresses give no reliable elastic constants. That happens where the structure is a shallow saddle at 0 K, so that a small strain of either sign tips its atoms off their places.", "A linear fit to the stresses all the same gives, in GPa, C₁₁ = 127, C₁₂ = 44.3, C₁₃ = 48.6, C₂₂ = 132, C₂₃ = 48.1, C₃₃ = 95.7, C₄₄ = 37.4, C₅₅ = −0.6, C₆₆ = 36.9 (atoms relaxed under strains of about 1%, x along a and y in the plane of a and b). By those the crystal would be mechanically unstable. These numbers may be far off, and don't count as results."]}, "run_times": {"this_property": ["r²SCAN relaxation in a fixed cell for the elastic constants, 7 runs (11 atoms, 288 k-points): from 14 s (3 steps) to 2.1 min (9 steps) on 16 vCPUs (AMD EPYC), summing to 7.5 min.", "r²SCAN single point for the elastic constants (11 atoms, 288 k-points): 23 s on 4 vCPUs (AMD EPYC).", "Together these used 2.0 vCPU-hours."]}}